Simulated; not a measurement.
{"conductor": "Mo (bcc)", "boundary": "Σ11 (332)[1-10] symmetric tilt boundary", "disorientation_deg": 50.5, "series": ["The resistance of grain boundaries in Mo (bcc): symmetric tilt about [1-10]", "The resistance of grain boundaries in Mo (bcc): the misorientation of the (113) twin, on other planes through [1-10]", "The resistance of the Σ11 (332)[1-10] symmetric tilt boundary in cubic conductors"], "method": "Landauer transmission at zero bias between two semi-infinite perfect crystals, from plane-wave PAW DFT in our DFT code, in r²SCAN, PBEsol and LAK (the meta-GGA of Lebeda, Aschebrock and Kümmel), all on one structure. The junction's potential comes from a slab of 72 atoms, with about 15 Å or more of each crystal, k-points that span 38 Å or more, a Gaussian smearing of 0.1 eV and no search for lower electronic states. The program then solved that slab again with Fermi–Dirac occupations at 300 K, on k-points that it chose for an error of 1% in the resistance (110 inequivalent ones in r²SCAN, where the table of runs counts the first run's). Each crystal's potential comes from a bulk run of its own. The plane waves fade out smoothly around 450 eV in r²SCAN, 300 eV in PBEsol and 570 eV in LAK. The conductance per area, G, is averaged over the electrons' energies at 300 K, with the atoms at rest, and is summed over 866 inequivalent k-points in r²SCAN, which the program refined. With G₁ and G₂ the perfect crystals' ballistic conductances, the specific resistance is 1/G − (1/G₁ + 1/G₂)/2, a formula that takes the arriving electrons' directions to be randomised. 1 fΩ m² is 10⁻¹⁵ Ω m².", "structure_found_by": "The clean boundary is flat, ordered and at 0 K. 5,443 trials on interatomic potentials, ranked by the learned potential PET-MAD, proposed its forms. r²SCAN relaxed the best in a periodic bicrystal, whose boundaries are about 13 Å apart, and this is the lowest that ended soundly, or the simplest that ties with it. It was then set between two perfect crystals at r²SCAN's lattice, which were held at the offset of that bicrystal's grains, and r²SCAN relaxed the 19 Å between them again, in a slab with about 7 Å or more of each.", "tests": "On 15 ordered grain boundaries in 11 conductors, 25 Å of each crystal in the slab changed the resistance by at most 0.5%. Relaxing a region about 10 Å thicker around each of those boundaries changed its resistance by at most 2%. As a second code, SIESTA with TBtrans repeated 200 of our smaller ordered boundaries in PBEsol, on the same structures and by the same formula. Of those, 95 had a guest, and 183 were drawn at random. It gave no result on 2 more. Our DFT code's whole resistance differed from SIESTA's by a median 1.3%, and by at most 20%.", "lab_check": "This method missed its lab check. As a share of what measured polycrystals show for each boundary crossed, which is itself uncertain by up to twofold, the median resistance of clean coincidence boundaries was about 90% in Al, 20% in Cu and 20% in Ni. Against less certain measurements it was about 50% in Au and 80% in Mo. Aluminium's coherent twin resisted 9 times as much as in its one measurement, in each of two programs. Earlier studies by this method missed too, as real boundaries in bulk metals resisted more than the calculated ones.", "doubts": ["Some of these results are doubtful; see the notes after them."], "results": {"r²SCAN": {"specific_resistance_fOhm_m2": 0.916, "conductance_per_fOhm_m2": 0.5724, "perfect_crystal's_ballistic_conductance_per_fOhm_m2": 1.2, "percent_of_channels_reflected": 52.4, "program's_estimate_of_the_k_sum's_error_in_the_conductance_percent": 0.7}, "PBEsol": {"specific_resistance_fOhm_m2": 0.887, "conductance_per_fOhm_m2": 0.5919, "perfect_crystal's_ballistic_conductance_per_fOhm_m2": 1.25, "percent_of_channels_reflected": 52.5, "program's_estimate_of_the_k_sum's_error_in_the_conductance_percent": 0.7}, "LAK": {"specific_resistance_fOhm_m2": 0.959, "conductance_per_fOhm_m2": 0.5484, "perfect_crystal's_ballistic_conductance_per_fOhm_m2": 1.16, "percent_of_channels_reflected": 52.6, "program's_estimate_of_the_k_sum's_error_in_the_conductance_percent": 0.7}}, "range_across_methods_as_percent_of_their_mean": 7.8, "resistivity_that_one_such_boundary_across_a_line_every_10_nm_would_add_uOhm_cm": {"r²SCAN": 9.16, "PBEsol": 8.87, "LAK": 9.59}, "copper_calculated_likewise": {"boundary": "Σ5 (210)[001] symmetric tilt boundary", "specific_resistance_fOhm_m2": {"r²SCAN": 0.142, "PBEsol": 0.14, "LAK": 0.146}, "this_boundary's_over_that": {"r²SCAN": 6.5, "PBEsol": 6.3, "LAK": 6.6}}, "the_boundary": {"about": "In r²SCAN, for the clean boundary in the periodic bicrystal. A bond joins atoms within 3.8 Å. An atom is disturbed if its neighbours lie, as a root mean square, over a tenth of the shortest bond from their places in either grain.", "lattice_constants_A": [3.151, 3.151, 3.151], "energy_J_m2": 1.934, "excess_volume_A3_per_A2": 0.22, "repeat's_area_A2": 23.3, "the_boundary's_plane_is": "a glide plane", "disturbed_atoms_per_nm2": 25.8, "net_bonds_missing_per_nm2": 0.0, "shortest_distances_A": {"bicrystal": {"Mo–Mo": 2.53}, "bulk": {"Mo–Mo": 2.73}}}, "its_electrons": {"method": "r²SCAN", "percent_reflected_at_0.15_eV_below_the_Fermi_level_at_it_and_0.15_eV_above": [51, 52, 54], "least_and_most_Bader_charge_e": {"between_the_crystals": {"Mo": [-0.12, 0.08]}, "in_the_lower_crystal": {"Mo": 0.01}}}, "structure": {"repeat_in_the_plane_A": [[4.4559, 0.0, 0.0], [0.0, 5.225, 0.0]], "lower_crystal": {"fills_the_heights_below_A": 3.469, "vectors_A": [[-4.4559, 0.0, 0.0], [0.0, -5.225, 0.0], [2.2279, -1.425, 0.6717]], "atoms_A": [["Mo", 2.228, 3.919, 6.492]]}, "atoms_between_A": [["Mo", 2.228, 4.388, 3.807], ["Mo", 0.0, 2.972, 4.488], ["Mo", 2.228, 1.544, 5.147], ["Mo", 0.0, 0.122, 5.814], ["Mo", 2.228, 3.921, 6.496], ["Mo", 0.0, 2.499, 7.156], ["Mo", 2.228, 1.068, 7.839], ["Mo", 0.0, 4.872, 8.493], ["Mo", 2.228, 3.44, 9.195], ["Mo", 0.0, 2.031, 9.833], ["Mo", 2.228, 0.59, 10.533], ["Mo", 0.0, 4.381, 11.116], ["Mo", 2.228, 2.931, 12.02], ["Mo", 0.0, 1.518, 12.328], ["Mo", 0.0, 4.13, 13.639], ["Mo", 2.228, 0.319, 13.947], ["Mo", 0.0, 1.768, 14.85], ["Mo", 2.228, 3.202, 15.434], ["Mo", 0.0, 4.643, 16.134], ["Mo", 2.228, 0.827, 16.772], ["Mo", 0.0, 2.259, 17.474], ["Mo", 2.228, 3.68, 18.128], ["Mo", 0.0, 5.111, 18.811], ["Mo", 2.228, 1.309, 19.47], ["Mo", 0.0, 2.735, 20.152], ["Mo", 2.228, 4.157, 20.82], ["Mo", 0.0, 0.36, 21.479], ["Mo", 2.228, 1.776, 22.16]], "upper_crystal": {"fills_the_heights_above_A": 22.498, "vectors_A": [[4.4559, 0.0, 0.0], [0.0, 5.225, 0.0], [-2.2279, 1.425, 0.6717]], "atoms_A": [["Mo", 2.228, 1.306, 19.475]]}}, "notes_on_the_results": {"doubts": ["In the transmission's longer slab r²SCAN leaves a force of 0.13 eV/Å on a relaxed atom."]}, "run_times": ["r²SCAN relaxation between two leads, in our DFT code (48 atoms): 47 s on 16 vCPUs (AMD EPYC).", "r²SCAN transmission in our DFT code (72 atoms): 1,017 s on 32 vCPUs (AMD EPYC).", "PBEsol transmission in our DFT code (72 atoms): 682 s on 32 vCPUs (AMD EPYC).", "LAK transmission in our DFT code (72 atoms): 3,466 s on 32 vCPUs (AMD EPYC)."]}